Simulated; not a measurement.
{"film": "amorphous In–Ga–Zn oxide (In:Ga:Zn = 2:3:1)", "defect": "an oxygen vacancy", "method": "Plane-wave PAW DFT in VASP 6.6.1, with the potentials In_d, Ga_d_GW, Zn, O and H, at 450 eV, in a periodic amorphous cell of about 72 metal atoms, made self-consistent at the one k-point (¼, ¼, ¼). Each run begins with a rough one in PBEsol, which in a charged cell gives a BRMIX warning, as it starts from neutral atoms. Every run is a single point at a structure that r²SCAN relaxed in our DFT code, in a cell that a learned potential had quenched. A defect's structure is a minimum from a search about one site. It needn't be the lowest there, nor its charge the stable one. The cell has one defect for about 100 O, and a uniform background cancels any charge. Its O are matched to the perfect film's by the least movement, which also names any vacant site, and a distance from the defect is from the nearest of that site and its H. r²SCAN and LAK are meta-GGAs, and HSE06 is a screened hybrid. A shift is a core electron's binding energy, as XPS sees it, less its element's mean in the perfect cell. An initial-state shift has no hole, and is that of the depth of r²SCAN's 1s level, for the metals too. A shift with the hole comes from the cost in total energy of taking an electron from one atom's O 1s, In 3d, Ga 2p or Zn 2p shell and out of the cell, while the valence electrons relax, without spin, and the atoms and the other core electrons are held. That cost less the 1s level's depth is set against its mean over eight O, or two atoms of that metal, drawn at random from the perfect cell, and the difference is added to the initial-state shift. A defect's cell is aligned with the perfect one on the levels of the half of the atoms that lie furthest from the defect. The atoms described are any hydroxyl's O, the nearest metal to any H on metal and, where electrons are trapped, the nearby metal or pair of metals whose spheres gain most s electrons in r²SCAN. Beside an H, those must also match the metals that hold the electrons in our DFT code. If that leaves no O or no metal, the most changed one is added, which is that within 4 Å whose 1s level the defect moves most, up or down. In, Ga and Zn count as bonded to O within 2.65, 2.35 and 2.5 Å, and to H within 2.45, 2.2 and 2.25, and H to O within 1.3.", "film's_making": "The film is modelled by 8 cubic, periodic and stoichiometric cells of 174 atoms, with no surface and no hydrogen of their own. A learned potential cooled each from a melt, at 10 K/ps from 1,900 to 700 K, at no pressure. r²SCAN relaxed the cells to zero pressure, though a cube keeps a shear stress of about 1 GPa, and aged them: it put a vacancy (neutral, and +2) or a proton at each O, or a hydride beside each metal atom, relaxed, undid that and relaxed again, and kept any form that was over 0.04 eV lower with no O–O or metal–metal bond. A wider search can still find lower ones. A sputtered or ALD film isn't made so, and its structure may differ.", "known_errors": "An initial-state shift can have the wrong sign beside a defect: in our first 450 or so defects, r²SCAN's hole added 0.4 to 1.0 eV at a hydroxyl, and took 0.3 to 1.0 eV from a metal with trapped electrons, 0.2 ± 0.1 from a hydride's metal and 0.1 ± 0.2 from an O beside a vacancy. Beside a charged defect that was alone, with no free carriers, the shifts would be roughly 0.2 eV higher for each positive charge and lower for each negative one, which can be 100% of them, and that isn't added. The few drawn atoms leave the zero of the shifts with a hole unsure by about 0.04 eV, or 8% of a shift of 0.5 eV. In five defects' cells, a cutoff of 600 eV or four k-points moved r²SCAN's shifts by at most 0.01 eV, or 2% of their mean size. Between gases, such shifts were within about 5% of those of PySCF with all electrons, though each metal had only two or three gases. No larger cell was tried, and no second code has repeated a film.", "lab_check": "Against hydroxyls' measured O 1s shifts in eight crystalline hydroxides and oxyhydroxides, r²SCAN's were 14% (0.16 eV) off on average, mostly too small, which passes our bar of 25%. LAK's and HSE06's were 12% off. In amorphous InGaZnO₄, ZnGa₂O₄ and ZnAl₂O₄, seven separations of O 1s from a metal's line, less the same in that metal's own oxide, were 92% (0.23 eV) off in r²SCAN, which misses that bar, though the sources themselves scatter by 0.1 to 0.3 eV. The shifts of metal–metal bonds in GaSe and InSe had the right sign and were 33% too small, but are too few for a test. No shift at a vacancy or a hydride was checked.", "series": "XPS shifts: oxygen vacancies in amorphous In–Ga–Zn oxide (In:Ga:Zn = 2:3:1)", "cell": {"name": "cell 6, site 147", "atoms_with_no_defect": "In24 Ga36 Zn12 O102", "side_Å": 13.13, "film's_density_g/cm³": 5.81}, "charge": "+2", "metals_about_the_vacant_site_in_the_perfect_film": "InGa2", "atoms_within_4_Å_of_the_defect_or_described_below,_by_their_numbers_in_this_cell,_xyz_in_Å": "the vacant site: 0.00 0.00 0.00; O 91: 0.04 1.33 -1.15; Ga 40: 0.65 -0.32 -1.79; O 160: 1.31 -1.65 -0.69; Ga 53: 1.28 1.92 0.04; In 2: -2.32 -0.91 0.36; O 88: 2.61 0.73 0.39; O 133: -2.56 1.10 0.86; O 100: -1.40 -2.49 -0.62; In 5: 2.36 -1.34 1.18; O 150: -1.42 -1.24 2.31; O 110: 0.31 2.63 1.45; O 113: 1.33 -0.46 2.79; O 111: -0.48 -1.08 -2.94; Ga 29: -1.52 2.27 1.76; O 104: -3.01 -0.11 -1.47; O 97: 2.27 0.32 -2.52; O 123: 0.81 -2.88 1.76; Ga 35: -0.53 -3.45 0.66; Ga 31: 0.17 -1.84 3.28; In 7: -0.89 3.14 -2.08; In 3: 1.13 1.48 3.40; Ga 45: 3.77 0.07 -1.27; O 109: -1.06 1.56 3.51; Ga 28: -3.59 1.52 -0.86; Ga 24: 1.61 -3.34 -1.49", "atoms": [{"line": "O 1s of atom 91", "is": "the most changed O within 4 Å", "neighbours_(and_how_many_O_each_metal_has)": "Ga at 1.82 Å (4 O), Ga at 1.88 Å (4 O), In at 2.23 Å (6 O)", "from_the_defect_Å": 1.76, "in_the_perfect_film": "Ga at 1.84 Å (5 O), Ga at 1.85 Å (4 O), In at 2.07 Å (6 O)", "moved_from_there_Å": 1.0, "initial-state_shift_in_r²SCAN_eV": 0.82, "of_which_the_change_from_the_perfect_film_eV": 0.96, "shift_with_the_hole_eV": {"r²SCAN": 0.89, "LAK": 0.93, "HSE06": 0.91}}, {"line": "Ga 2p of atom 40", "is": "the most changed metal within 4 Å", "neighbours": "O at 1.79, 1.84, 1.88 and 1.89 Å; nearest metal Ga at 2.96 Å", "from_the_defect_Å": 1.93, "in_the_perfect_film": "O at 1.80, 1.82, 1.84 and 1.98 Å; nearest metal Ga at 2.91 Å", "moved_from_there_Å": 0.59, "initial-state_shift_in_r²SCAN_eV": 0.37, "of_which_the_change_from_the_perfect_film_eV": 0.59, "shift_with_the_hole_eV": {"r²SCAN": 0.36, "LAK": 0.38, "HSE06": 0.37}}], "other_atoms_within_4_Å": {"columns": "the atom (and its neighbours), its distance from the defect in Å, its initial-state shift in r²SCAN, and the change in that from the perfect film, in eV", "rows": ["O 160 (InGa2) 2.21 0.21 0.79", "Ga 53 (4 O, was 5 O) 2.31 0.33 0.56", "In 2 (5 O, was 6 O) 2.52 -0.09 0.43", "O 88 (In2Ga2) 2.74 0.40 0.32", "O 133 (InGa2) 2.91 -0.06 0.34", "O 100 (In2Ga) 2.93 0.05 0.18", "In 5 (6 O) 2.96 -0.09 0.21", "O 150 (InGa2) 2.98 0.20 0.69", "O 110 (In2Ga2, was InGa2) 3.02 0.74 0.37", "O 113 (In2Ga) 3.13 -0.18 0.23", "O 111 (InGa2) 3.17 0.07 0.13", "Ga 29 (4 O) 3.24 0.18 0.25", "O 104 (In2Ga) 3.35 -0.51 -0.21", "O 97 (InGa3) 3.41 0.95 0.40", "O 123 (InGa2) 3.47 0.00 0.38", "Ga 35 (4 O) 3.55 0.07 0.17", "Ga 31 (5 O) 3.76 0.08 0.51", "In 7 (6 O) 3.87 0.38 0.34", "In 3 (5 O, was 4 O) 3.87 0.38 0.20", "Ga 45 (5 O) 3.98 0.47 0.19", "O 109 (InGa2Zn) 3.99 1.07 0.44", "Ga 28 (5 O, was 4 O) 3.99 -0.06 -0.18", "Ga 24 (4 O, was 5 O) 3.99 0.40 0.27"]}, "initial-state_shifts_in_r²SCAN_of_the_cell's_101_O": {"mean_change_from_the_perfect_film_of_the_13_within_4_Å_eV": 0.39, "greatest_eV": {"here": 1.07, "at_the_same_sites_in_the_perfect_film": 1.09}, "number_over_+0.8_eV": {"here": 6, "at_the_same_sites_in_the_perfect_film": 1}}, "rough_addition_to_the_shifts_beside_the_defect_if_it_were_alone,_with_no_background_or_free_carriers,_as_a_point_charge_in_the_film's_calculated_static_permittivity_eV": 0.4, "mean_seconds_for_one_hole_on_16_vCPUs,_with_the_last_two_starting_from_r²SCAN's_orbitals": {"the start in PBEsol": 256, "r²SCAN": 454, "LAK": 546, "HSE06": 2544}, "run_times": ["r²SCAN ground state, with core levels and field gradients, in VASP, 2 runs (173 to 174 atoms): 623 to 767 s each on 16 vCPUs (AMD EPYC, Intel Xeon).", "single points with a core hole in r²SCAN, then LAK, then HSE06, in VASP, 2 runs (173 atoms): 3,032 to 4,574 s each on 16 vCPUs (Intel Xeon).", "LAK ground state, with core levels and field gradients, in VASP (173 atoms): 544 s on 16 vCPUs (Intel Xeon).", "HSE06 ground state, with core levels and field gradients, in VASP (173 atoms): 3,123 s on 16 vCPUs (Intel Xeon)."]}